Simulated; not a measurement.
{"formula": "Rb3W2Cl9", "space_group": "P6_3/mmc", "property": "surface energy and band edges", "of": {"face": "(0 0 0 1)", "termination": "Rb, with 3 Cl at 0.33 Å beneath it as cut"}, "method": {"name": "r²SCAN+U+rVV10 (U = 3 eV on W) on a slab, with HSE06 for the band edges that are marked so", "program": "dft", "known_error": "Magnets with a gap are untested, and on ten faces of other crystals ionisation energies were on average 0.8 eV too low in r²SCAN and 0.4 eV off in HSE06, and up to 1.7 and 1.1 too low. No slab in those tests had a U."}, "notes": ["The slab was started in the crystal's magnetic order, and no other was tried at the face.", "The moments are sizes, for each element's outermost atoms, however deep those lie. Each is within a sphere whose radius is about 0.4 of its atom's shortest bond, so a change in that bond at the face changes the value by that alone.", "The cut breaks 13.9 Rb–Cl (3.42 to 3.43 Å) bonds per nm², for the two new faces together.", "With a U, the d or f electrons at a face may have several states, and no other was sought.", "The slab is bare and stoichiometric. A learned potential (PET-OMat) chose its cut and starting positions, from which r²SCAN+U+rVV10 relaxed it, with its middle held. A reconstruction may have been missed.", "The remaining notes are on the crystal's structure and ground state.", "The magnetic orders were compared without spin–orbit coupling, which is strong on W, and can change which is lowest.", "r²SCAN+U+rVV10 can choose the wrong magnetic order, or give one to a crystal that really has none."], "caution": "Some of these results are doubtful; see the notes after them.", "values": {"surface_energy_J_per_m2": 0.2, "ionisation_energy_eV": 5.85, "electron_affinity_eV": 2.0, "ionisation_energy_hse06_eV": 5.33, "electron_affinity_hse06_eV": 2.23, "gap_at_face_eV": 3.85, "tensile_surface_stress_averaged_over_directions_N_per_m": 0.1, "outer_atoms_move_out_from_slab_middle_A": {"Rb": -0.25}, "moment_within_spheres_of_topmost_atoms_μB": {"W": 1.75}, "their_moment_within_spheres_in_the_crystal_μB": {"W": 1.76}}, "structure": {"cell": {"a": 7.056, "c": 17.546}, "sites": [["Rb", "2b", 0, 0, 0.25], ["Rb", "4f", "1/3", "2/3", 0.0697], ["W", "4f", "1/3", "2/3", 0.6651], ["Cl", "6h", 0.4993, 0.9986, 0.25], ["Cl", "12k", 0.1698, 0.3396, 0.5888]], "relaxed_in": "r²SCAN+U+rVV10 (U = 3 eV on W)", "starting_structure": "a calculated one from the Materials Cloud three-dimensional crystals database, as copied in the data set Massive Atomic Diversity", "slab": {"atoms": 112, "thickness_A": 35.1, "surface_cell": {"a": 7.06, "b": 12.22, "gamma": 90.0}}}, "ground_state": {"method": "r²SCAN+U+rVV10", "program": "dft", "energy_above_hull_meV_per_atom": 0, "magnetic_order": "antiferromagnetic"}, "notes_on_the_results": {"notes": ["Those differ slightly, which adds to the error of any difference between the runs, and can by itself fail a check.", "The values leave out spin–orbit coupling, which takes the crystal's gap from 3.85 to 3.68 eV, and can move both band edges.", "The remaining notes are on the crystal's structure and ground state.", "The crystal's relaxation began in space group P6_3/m with 28 atoms in the primitive cell, and ended within 0.03 Å of the higher symmetry of space group P6_3/mmc.", "The lowest calculated mixture of competing phases rests on the fitted energy of W, with which that metal's compounds are usually off by 0.1 eV for each of its atoms, and seldom by over 0.3. Alloys and other metal-rich compounds of W are left out in r²SCAN+U+rVV10, and one of them might lower the mixture.", "A U works against bonds between atoms of Mo or W, and favours moments in their place. In this crystal, atoms of Mo or W have moments, and their polyhedra share edges or faces. Not all such neighbours really bond. But if these do, their moments, their couplings and the gap may be false, and a form with shorter bonds may be more stable.", "The ground state's band edges weren't searched for again with spin–orbit coupling, so its gap with that may be too wide.", "The gap in r²SCAN+U+rVV10 may be too narrow, but a U on Mo or W can also open a gap in a crystal that is really a metal."]}, "run_times": {"this_property": ["The learned potential PET-OMat, first guess at the structure, which DFT may not use (56 atoms): 14 s on 4 vCPUs (AMD EPYC).", "The learned potential PET-OMat, screening and relaxations of candidate slabs, 5 runs: from 10 s (at most 96 atoms) to 13 min (at most 200 atoms, 7 faces) on 16 vCPUs (AMD EPYC), summing to 23 min.", "r²SCAN+U+rVV10 relaxation in a fixed cell, 6 runs (spin-polarised, cell with vacuum): from 67 s (56 atoms, 6 k-points, 6 steps) to 7.9 min (168 atoms, 2 k-points, 5 steps) on 16 vCPUs (AMD EPYC), summing to 18 min.", "r²SCAN+U+rVV10 single point, 12 runs (spin-polarised): from 20 s (56 atoms, 2 k-points, cell with vacuum) to 5.8 min (168 atoms, 4 k-points, cell with vacuum) on 16 vCPUs (AMD EPYC), summing to 20 min.", "r²SCAN+U+rVV10 single point with band energies, 5 runs (spin-polarised): from 19 s (56 atoms, 4 k-points, bands at 1 k-point) to 12 min (168 atoms, 4 k-points, bands at 10 k-points, cell with vacuum) on 16 vCPUs (AMD EPYC), summing to 25 min.", "HSE06 single point with band energies (56 atoms, 4 k-points, bands at 3 k-points, spin-polarised): 2.5 min on 32 vCPUs (AMD EPYC).", "PBEsol+U single point (56 atoms, 2 k-points, spin-polarised): 30 s on 4 vCPUs (AMD EPYC).", "HSE06 single point (56 atoms, 4 k-points, spin-polarised): 10 min on 32 vCPUs (AMD EPYC).", "HSE06 single point, 3 runs (spin-polarised, cell with vacuum): from 1.9 min (56 atoms, 2 k-points) to 6.2 min (112 atoms, 1 k-point) on 16 vCPUs (AMD EPYC), summing to 12 min.", "Together these used 33 vCPU-hours.", "These runs were for 3 cuts of its faces together."]}}